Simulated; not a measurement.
{"formula": "Tl3Bi2CrTe6", "space_group": "C2/m", "property": "magnetic ground state among collinear orders", "method": {"name": "r²SCAN+rVV10", "program": "dft", "known_error": "On metals of V to Ni other than oxides and halides in our tests, it told rightly whether a magnet has a net moment or is an antiferromagnet in 82 of 96, made strong magnets' net moments 14% too large on average, and gave moments to 13 of 22 that have no magnetic order. Its competing phases and elements may have used any of our builds. Put on one zero, their energies agreed within 0.13 meV per atom in nine of ten, but about one magnetic run in fifty ended in another state."}, "notes": ["The moments are spins alone, and a site's is that within a sphere whose radius is about 0.4 of its atom's shortest bond.", "A label such as Te1 counts that element's sites, in the structure's order.", "The values with spin–orbit coupling rest on a further run, with no atom moved and the spins started along c. All the others leave it out.", "The polarisation is averaged over about 0.1 eV.", "Moments that are too large can reverse the polarisation's sign, as they do in iron.", "In our tests, without rVV10, r²SCAN made most magnetic metals' net moments too large, a few by over half. A weak moment can be several times too large, and even a large one may not be real."], "caution": "Some of these results are doubtful; see the notes after them.", "structure": {"cell": {"a": 7.582, "b": 13.097, "c": 8.266, "beta": 107.62}, "sites": [["Tl", "2a", 0, 0, 0], ["Tl", "4g", 0, 0.3207, 0], ["Bi", "4h", 0, 0.1651, 0.5], ["Cr", "2d", 0, 0.5, 0.5], ["Te", "4i", 0.2712, 0, 0.7165], ["Te", "8j", 0.2186, 0.3493, 0.7079]], "relaxed_in": "r²SCAN+rVV10", "starting_structure": "a calculated one from the Alexandria database"}, "values": {"magnetic_order": "ferromagnetic", "kind_of_order_is_decided_in_this_method": false, "net_moment_μB_per_formula_unit": 3.01, "magnetisation_T": 0.09, "site_moments_μB": {"Bi": 0.03, "Cr": 3.23, "Te1": -0.06, "Te2": -0.06}, "spin_polarisation_at_fermi_level_percent": 50, "with_spin_orbit": {"sizes_of_spin_moments_μB": {"Cr": 3.25}, "net_spin_moment_μB_per_formula_unit": 2.99}, "without_it_on_the_same_k_points": {"sizes_of_spin_moments_μB": {"Cr": 3.23}, "net_spin_moment_μB_per_formula_unit": 3.0}, "list_of_orders": [{"order": "parallel spins", "energy_meV_per_magnetic_atom": 0}, {"order": "spins opposed in all of the Cr–Cr pairs at 7.57 Å and all at 8.27 Å", "energy_meV_per_magnetic_atom": 2.6}, {"order": "spins opposed in none of the Cr–Cr pairs at 7.57 Å and all at 8.27 Å", "energy_meV_per_magnetic_atom": 3.6}, {"order": "spins opposed in half of the Cr–Cr pairs at 7.57 Å and none at 8.27 Å", "energy_meV_per_magnetic_atom": 3.6}]}, "ground_state": {"method": "r²SCAN+rVV10", "program": "dft", "energy_above_hull_meV_per_atom": 25}, "notes_on_the_results": {"notes": ["By their coarse meshes of k-points, the list's energies can be several meV off.", "The magnetic order is undecided, since the lowest states are too close to rank with confidence. One of them has opposed spins and no net moment, and the values are for another.", "This is the lowest state found from six collinear starts. The list's distances and energies, per Cr, are from rougher runs with fewer k-points, on the structure relaxed from parallel spins. With the two compared states relaxed and with the full k-points, the best other state lies 2.3 meV per Cr higher. The list leaves out further states, from +6.8 up.", "The minority spin has a gap of 0.75 eV, with the Fermi level within 0.05 eV of its lower edge.", "The ground state's bands, in r²SCAN+rVV10, touch or overlap only slightly, and that functional can close a real gap.", "Spin–orbit coupling takes the ground state's density of states at the Fermi level from 0.03 to 0.08 per eV per atom."]}}